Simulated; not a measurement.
{"formula": "UIrSi3", "space_group": "I4mm", "property": "surface energy and work function", "of": {"face": "(1 0 0)", "termination": "UIrSi3, with UIrSi3 at 2.09 Å beneath it as cut"}, "method": {"name": "r²SCAN on a slab", "program": "dft", "known_error": "In our r²SCAN tests on four faces of Fe and Ni, work functions were 0.25 to 1.0 eV too low, and Fe's mean surface energy matched measurement; other magnets' are untested."}, "notes": ["The slab was started in the crystal's magnetic order, and no other was tried at the face.", "Its f electrons can settle in other orbitals than the crystal's, which isn't checked directly. In our tests that moved a metal's surface energy by about 0.1 J/m², and made an oxide's far too high.", "The surface stress is rough: in our test on one face of a metal, it went from 0.8 to 1.9 N/m with the mesh and the thickness.", "The moments are sizes, for each element's outermost atoms, however deep those lie. Each is within a sphere whose radius is about 0.4 of its atom's shortest bond, so a change in that bond at the face changes the value by that alone.", "The cut breaks 19.5 U–Si (3.06 to 3.35 Å), 9.7 U–Ir (3.32 to 3.34 Å), 4.9 Ir–Si (2.36 Å) and 4.9 Si–Si (2.55 Å) bonds per nm², for the two new faces together.", "The slab is bare and stoichiometric. A learned potential (PET-OMat) chose its cut and starting positions, from which r²SCAN relaxed it. A reconstruction may have been missed, and no other thickness was tried.", "The values leave out spin–orbit coupling.", "The remaining notes are on the crystal's structure and ground state.", "A partly filled 5f shell has several states in r²SCAN, and a calculation can end in one that is up to 0.1 eV per atom above the lowest, with another gap and another ranking of the magnetic orders. In our tests, r²SCAN's volumes for metals with moments on uranium ran from 4% too small to 7% too large.", "DFT can miss strong correlation in the 5f bands of uranium, so the real states at the Fermi level may be quite different.", "r²SCAN can give a metal moments that are too large, or that the real one lacks, and can choose the wrong order."], "caution": "Some of these results are doubtful; see the notes after them.", "values": {"surface_energy_J_per_m2": 1.43, "work_function_eV": 4.2, "tensile_surface_stress_averaged_over_directions_N_per_m": 2.6, "outer_atoms_move_out_from_slab_middle_A": {"U": -0.21, "Si": 0.09, "Ir": -0.13}, "moment_within_spheres_of_topmost_atoms_μB": {"U": 2.48}, "their_moment_within_spheres_in_the_crystal_μB": {"U": 2.37}}, "structure": {"cell": {"a": 4.18, "c": 9.813}, "sites": [["U", "2a", 0, 0, 0], ["Ir", "2a", 0, 0, 0.3444], ["Si", "2a", 0, 0, 0.5837], ["Si", "4b", 0, 0.5, 0.2321]], "relaxed_in": "r²SCAN", "starting_structure": "a calculated one from the Materials Project", "slab": {"atoms": 50, "thickness_A": 10.4, "surface_cell": {"a": 8.38, "b": 10.68, "gamma": 113.3}}}, "ground_state": {"method": "r²SCAN", "program": "dft", "energy_above_hull_meV_per_atom": 0, "magnetic_order": "antiferromagnetic"}, "notes_on_the_results": {"notes": ["Those differ slightly, which adds to the error of any difference between the runs, and can by itself fail a check.", "The remaining notes are on the crystal's structure and ground state.", "The ground state's moments on uranium are the spins alone, without the orbital moments that spin–orbit coupling brings. The real moments on uranium, and their order, may be quite different, and in many such metals they vanish.", "In its magnetic order, a distortion strains the crystal by up to 0.3% and shifts atoms by up to 0.02 Å, which is averaged out in the structure that is given.", "Spin–orbit coupling takes the ground state's density of states at the Fermi level from 0.36 to 0.44 per eV per atom."]}, "run_times": {"this_property": ["The learned potential PET-OMat, first guess at the structure, which DFT may not use (10 atoms): 7 s on 4 vCPUs (AMD EPYC).", "The learned potential PET-OMat, screening and relaxations of candidate slabs, 4 runs (at most 96 atoms): from 25 s (1 face) to 3.0 min (12 faces) on 16 vCPUs, summing to 5.6 min.", "r²SCAN relaxation in a fixed cell (50 atoms, 20 k-points, spin-polarised, cell with vacuum, 8 steps): 3.4 min on 16 vCPUs (AMD EPYC).", "r²SCAN single point, 5 runs (spin-polarised): from 1.8 min (10 atoms, 1,521 k-points) to 6.3 min (50 atoms, 42 k-points, cell with vacuum) on 16 vCPUs (AMD EPYC), summing to 16 min.", "r²SCAN relaxation in a fixed cell, 3 runs (spin-polarised, cell with vacuum): from 12 min (20 atoms, 81 k-points, 6 steps) to 88 min (60 atoms, 25 k-points, 7 steps) on 16 vCPUs (AMD EPYC), summing to 2.3 h.", "r²SCAN single point, 2 runs (spin-polarised, cell with vacuum): 8.7 min (20 atoms, 169 k-points) and 35 min (40 atoms, 78 k-points) on 16 vCPUs (AMD EPYC).", "r²SCAN single point (60 atoms, 49 k-points, spin-polarised, cell with vacuum): 3.0 h on 32 vCPUs (Intel Xeon).", "r²SCAN single point, with its SCF unconverged (60 atoms, 49 k-points, spin-polarised, cell with vacuum): 52 min on 16 vCPUs (AMD EPYC).", "Together these used 164 vCPU-hours.", "These runs were for 4 cuts of its faces together."]}}